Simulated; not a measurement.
{"film": "amorphous Ga–Zn oxide (Ga:Zn = 1:1)", "defect": "one added H", "method": "Plane-wave PAW DFT in VASP 6.6.1, with the potentials In_d, Ga_d_GW, Zn, O and H, at 450 eV, in a periodic amorphous cell of about 72 metal atoms, made self-consistent at the one k-point (¼, ¼, ¼). Each run begins with a rough one in PBEsol, which in a charged cell gives a BRMIX warning, as it starts from neutral atoms. Every run is a single point at a structure that r²SCAN relaxed in our DFT code, in a cell that a learned potential had quenched. A defect's structure is a minimum from a search about one site. It needn't be the lowest there, nor its charge the stable one. The cell has one defect for about 100 O, and a uniform background cancels any charge. Its O are matched to the perfect film's by the least movement, which also names any vacant site, and a distance from the defect is from the nearest of that site and its H. r²SCAN and LAK are meta-GGAs, and HSE06 is a screened hybrid. A shift is a core electron's binding energy, as XPS sees it, less its element's mean in the perfect cell. An initial-state shift has no hole, and is that of the depth of r²SCAN's 1s level, for the metals too. A shift with the hole comes from the cost in total energy of taking an electron from one atom's O 1s, In 3d, Ga 2p or Zn 2p shell and out of the cell, while the valence electrons relax, without spin, and the atoms and the other core electrons are held. That cost less the 1s level's depth is set against its mean over eight O, or two atoms of that metal, drawn at random from the perfect cell, and the difference is added to the initial-state shift. A defect's cell is aligned with the perfect one on the levels of the half of the atoms that lie furthest from the defect. The atoms described are any hydroxyl's O, the nearest metal to any H on metal and, where electrons are trapped, the nearby metal or pair of metals whose spheres gain most s electrons in r²SCAN. Beside an H, those must also match the metals that hold the electrons in our DFT code. If that leaves no O or no metal, the most changed one is added, which is that within 4 Å whose 1s level the defect moves most, up or down. In, Ga and Zn count as bonded to O within 2.65, 2.35 and 2.5 Å, and to H within 2.45, 2.2 and 2.25, and H to O within 1.3.", "film's_making": "The film is modelled by 8 cubic, periodic and stoichiometric cells of 162 atoms, with no surface and no hydrogen of their own. A learned potential cooled each from a melt, at 10 K/ps from 1,900 to 700 K, at no pressure. r²SCAN relaxed the cells to zero pressure, though a cube keeps a shear stress of about 1 GPa, and aged them: it put a vacancy (neutral, and +2) or a proton at each O, or a hydride beside each metal atom, relaxed, undid that and relaxed again, and kept any form that was over 0.04 eV lower with no O–O or metal–metal bond. A wider search can still find lower ones. A sputtered or ALD film isn't made so, and its structure may differ.", "known_errors": "An initial-state shift can have the wrong sign beside a defect: in our first 450 or so defects, r²SCAN's hole added 0.4 to 1.0 eV at a hydroxyl, and took 0.3 to 1.0 eV from a metal with trapped electrons, 0.2 ± 0.1 from a hydride's metal and 0.1 ± 0.2 from an O beside a vacancy. Beside a charged defect that was alone, with no free carriers, the shifts would be roughly 0.2 eV higher for each positive charge and lower for each negative one, which can be 100% of them, and that isn't added. The few drawn atoms leave the zero of the shifts with a hole unsure by about 0.04 eV, or 8% of a shift of 0.5 eV. In five defects' cells, a cutoff of 600 eV or four k-points moved r²SCAN's shifts by at most 0.01 eV, or 2% of their mean size. Between gases, such shifts were within about 5% of those of PySCF with all electrons, though each metal had only two or three gases. No larger cell was tried, and no second code has repeated a film.", "lab_check": "Against hydroxyls' measured O 1s shifts in eight crystalline hydroxides and oxyhydroxides, r²SCAN's were 14% (0.16 eV) off on average, mostly too small, which passes our bar of 25%. LAK's and HSE06's were 12% off. In amorphous InGaZnO₄, ZnGa₂O₄ and ZnAl₂O₄, seven separations of O 1s from a metal's line, less the same in that metal's own oxide, were 92% (0.23 eV) off in r²SCAN, which misses that bar, though the sources themselves scatter by 0.1 to 0.3 eV. The shifts of metal–metal bonds in GaSe and InSe had the right sign and were 33% too small, but are too few for a test. No shift at a vacancy or a hydride was checked.", "series": "XPS shifts: added H atoms in amorphous Ga–Zn oxide (Ga:Zn = 1:1)", "cell": {"name": "cell 7, site 116", "atoms_with_no_defect": "Ga36 Zn36 O90", "side_Å": 12.69, "film's_density_g/cm³": 5.17}, "charge": "−1", "hydrogen_is": "a hydroxyl", "atoms_within_4_Å_of_the_defect_or_described_below,_by_their_numbers_in_this_cell,_xyz_in_Å": "H 162: 0.00 0.00 0.00; O 105: 0.92 0.13 0.26; O 102: -1.28 -0.69 -1.93; Zn 67: 1.43 1.98 0.26; Zn 47: 1.43 -0.26 2.15; O 116: -2.38 -0.74 0.82; O 76: 0.33 -1.99 2.05; O 74: -0.25 0.49 2.84; Zn 60: -2.10 -1.97 -0.70; Ga 8: -1.52 -0.81 2.44; Zn 37: 2.81 -0.28 -1.40; O 124: 1.58 -1.51 -2.28; O 106: 2.33 1.62 -1.51; O 90: -0.52 -3.13 -0.57; Ga 24: 0.82 -3.10 0.67; Ga 28: 0.08 -0.95 -3.14; Zn 70: 0.60 2.29 -2.33; O 110: -1.40 2.28 -2.08; Ga 12: -2.32 0.73 -2.39; O 114: 0.63 3.51 -0.68; Ga 9: -3.79 0.42 0.50; O 77: 0.60 0.69 -3.88; Ga 33: 3.61 -0.88 2.72", "about_this_form": ["Its H is bonded as at charge +1, and metals nearby trap the two further electrons. Except in Ga-rich films with no In, such forms nearly always lie over their site's form at +1 in HSE06, even with the Fermi level at the conduction edge."], "atoms": [{"line": "O 1s of atom 105", "is": "a hydroxyl's O", "neighbours_(and_how_many_O_each_metal_has)": "Zn at 1.91 Å (4 O), Zn at 1.99 Å (3 O); H at 0.969 Å", "from_the_defect_Å": 0.97, "in_the_perfect_film": "Ga at 1.82 Å (4 O), Zn at 1.91 Å (4 O), Zn at 1.91 Å (4 O)", "moved_from_there_Å": 2.11, "initial-state_shift_in_r²SCAN_eV": 0.41, "of_which_the_change_from_the_perfect_film_eV": 0.56, "shift_with_the_hole_eV": {"r²SCAN": 1.03, "LAK": 1.13, "HSE06": 1.04}}, {"line": "Ga 2p of atom 33", "is": "a metal with a share of the trapped electrons", "neighbours": "O at 1.88, 1.90 and 1.99 Å; nearest metal Zn at 2.34 Å", "from_the_defect_Å": 4.6, "in_the_perfect_film": "O at 1.82, 1.85, 1.88 and 1.90 Å; nearest metal Zn at 2.81 Å", "moved_from_there_Å": 1.15, "s_electrons_gained_in_r²SCAN": 0.12, "initial-state_shift_in_r²SCAN_eV": -0.25, "of_which_the_change_from_the_perfect_film_eV": -0.45, "shift_with_the_hole_eV": {"r²SCAN": -0.66, "LAK": -0.67, "HSE06": -0.73}}, {"line": "Zn 2p of atom 47", "is": "a metal with a share of the trapped electrons", "neighbours": "O at 1.97, 1.99 and 2.05 Å; nearest metal Ga at 2.34 Å", "from_the_defect_Å": 2.59, "in_the_perfect_film": "O at 1.91, 1.94, 1.94 and 2.04 Å; nearest metal Ga at 2.84 Å", "moved_from_there_Å": 0.78, "s_electrons_gained_in_r²SCAN": 0.1, "initial-state_shift_in_r²SCAN_eV": 0.63, "of_which_the_change_from_the_perfect_film_eV": 0.6, "shift_with_the_hole_eV": {"r²SCAN": -0.06, "LAK": -0.12, "HSE06": -0.14}}], "other_atoms_within_4_Å": {"columns": "the atom (and its neighbours), its distance from the defect in Å, its initial-state shift in r²SCAN, and the change in that from the perfect film, in eV", "rows": ["O 102 (Ga2Zn) 2.42 0.02 0.09", "Zn 67 (4 O) 2.45 0.46 0.15", "O 116 (Ga2Zn) 2.62 0.24 0.01", "O 76 (Ga2Zn2) 2.88 0.42 -0.13", "O 74 (Ga2Zn) 2.89 0.09 -0.10", "Zn 60 (4 O) 2.96 0.01 0.06", "Ga 8 (5 O) 2.98 0.17 -0.04", "Zn 37 (4 O) 3.16 -0.56 -0.56", "O 124 (Ga2Zn) 3.16 -0.14 -0.26", "O 106 (Zn4) 3.21 -0.64 -0.27", "O 90 (Ga2Zn) 3.22 -0.05 -0.01", "Ga 24 (4 O) 3.27 0.46 -0.06", "Ga 28 (4 O) 3.29 -0.25 -0.03", "Zn 70 (5 O) 3.32 -0.42 0.04", "O 110 (Ga2Zn) 3.39 -0.24 0.10", "Ga 12 (4 O) 3.41 -0.09 0.06", "O 114 (Zn4) 3.63 -0.62 -0.13", "Ga 9 (4 O) 3.85 0.19 -0.02", "O 77 (GaZn3) 3.98 0.22 -0.01"]}, "initial-state_shifts_in_r²SCAN_of_the_cell's_89_O_other_than_a_hydroxyl's": {"mean_change_from_the_perfect_film_of_the_10_within_4_Å_eV": -0.07, "greatest_eV": {"here": 0.74, "at_the_same_sites_in_the_perfect_film": 0.78}, "number_over_+0.8_eV": {"here": 0, "at_the_same_sites_in_the_perfect_film": 0}}, "rough_addition_to_the_shifts_beside_the_defect_if_it_were_alone,_with_no_background_or_free_carriers,_as_a_point_charge_in_the_film's_calculated_static_permittivity_eV": -0.25, "mean_seconds_for_one_hole_on_16_vCPUs,_with_the_last_two_starting_from_r²SCAN's_orbitals": {"the start in PBEsol": 252, "r²SCAN": 278, "LAK": 309, "HSE06": 2708}, "run_times": ["r²SCAN ground state, with core levels and field gradients, in VASP, 2 runs (162 to 163 atoms): 327 to 645 s each on 16 vCPUs (AMD EPYC).", "single points with a core hole in r²SCAN, then LAK, then HSE06, in VASP, 3 runs (163 atoms): 2,836 to 4,499 s each on 16 vCPUs (AMD EPYC, Intel Xeon).", "LAK ground state, with core levels and field gradients, in VASP (163 atoms): 486 s on 16 vCPUs (AMD EPYC).", "HSE06 ground state, with core levels and field gradients, in VASP (163 atoms): 3,232 s on 16 vCPUs (AMD EPYC)."]}